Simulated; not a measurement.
{"formula": "TaNb2Mo3", "space_group": "P4/mmm", "property": "surface energy and work function", "of": {"face": "(0 0 1)", "terminations": ["half a plane of Nb, with Mo at 1.61 Å and Ta at 3.22 Å beneath it as cut", "half a plane of Nb, with Mo at 1.61 Å and Nb at 3.22 Å beneath it as cut"]}, "method": {"name": "r²SCAN on a slab", "program": "dft", "known_error": "In our r²SCAN tests, work functions were 0.2 eV too low on average and up to 0.7 (37 faces of 16 crystals), and five elements' mean surface energies within 21% of measurement; compounds' are untested."}, "notes": ["The surface stress is rough: in our test on one face of a metal, it went from 0.8 to 1.9 N/m with the mesh and the thickness.", "The cut leaves half of one plane on each side, and a face that ends in a whole plane can have very different values.", "The cut breaks 38.6 Nb–Mo (2.78 to 2.79 Å), 14.5 Nb–Nb (3.22 Å), 9.7 Mo–Mo (3.22 Å) and 4.8 Ta–Nb (3.22 Å) bonds per nm², for the two new faces together.", "The slab's two sides differ, so its energy and stress are their means, and any pair of numbers is in the order of the terminations.", "The slab is bare and stoichiometric. A learned potential (PET-OMat) chose its cut and starting positions, from which r²SCAN relaxed it, with its middle held. A reconstruction may have been missed, and no other thickness was tried.", "The values leave out spin–orbit coupling."], "values": {"mean_surface_energy_J_per_m2": 3.39, "work_function_eV": [3.53, 3.51], "mean_tensile_surface_stress_averaged_over_directions_N_per_m": 2.2, "outer_atoms_move_out_from_slab_middle_A": [{"Nb": -0.28}, {"Nb": -0.28}]}, "structure": {"cell": {"a": 3.217, "c": 9.659}, "sites": [["Ta", "1a", 0, 0, 0], ["Nb", "2g", 0, 0, 0.3331], ["Mo", "1d", 0.5, 0.5, 0.5], ["Mo", "2h", 0.5, 0.5, 0.1669]], "relaxed_in": "r²SCAN", "starting_structure": "a calculated one from the Open Quantum Materials Database", "slab": {"atoms": 24, "thickness_A": 19.3, "surface_cell": {"a": 3.22, "b": 6.43, "gamma": 90.0}}}, "ground_state": {"method": "r²SCAN", "program": "dft", "energy_above_hull_meV_per_atom": 2, "magnetic_order": "none"}, "notes_on_the_results": {"notes": ["Another cut of this face gives 3.41 J/m², as the mean of its two sides."]}, "run_times": {"this_property": ["The learned potential PET-OMat, first guess at the structure, which DFT may not use (6 atoms): 8 s on 4 vCPUs (AMD EPYC).", "The learned potential PET-OMat, screening and relaxations of candidate slabs, 3 runs (at most 112 atoms): from 23 s (1 face) to 2.4 min (14 faces) on 16 vCPUs, summing to 4.4 min.", "r²SCAN relaxation in a fixed cell, 5 runs (cell with vacuum): from 18 s (12 atoms, 144 k-points, 4 steps) to 3.8 min (60 atoms, 24 k-points, 7 steps) on 16 vCPUs (Intel Xeon), summing to 8.0 min.", "r²SCAN single point, 6 runs: from 12 s (12 atoms, 1,071 k-points) to 2.5 min (60 atoms, 51 k-points, cell with vacuum) on 16 vCPUs, summing to 7.1 min.", "r²SCAN single point, 4 runs: from 24 s (6 atoms, 2,023 k-points) to 62 s (12 atoms, 289 k-points, cell with vacuum) on 4 vCPUs (Intel Xeon), summing to 3.0 min.", "Together these used 5.4 vCPU-hours.", "These runs were for 5 cuts of its faces together."]}}